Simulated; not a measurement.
{"formula": "HfZr3O8", "space_group": "P1", "property": "pair of antisites", "of": {"defect": "Hf and Zr on each other's sites", "charge": 0}, "method": {"name": "r²SCAN supercell, relaxed in a fixed cell", "program": "dft", "known_error": "It wasn't checked against measurement; in seven tests a larger cell changed it by up to 0.34 eV, and may change it by more where the two atoms aren't neighbours or leave their sites."}, "notes": ["Two nearby atoms of unlike elements, from among Hf and Zr, were exchanged in a supercell of 96 atoms that repeats every 10.6 Å, and all atoms were relaxed in the fixed cell.", "Only the neutral defect was calculated, though in a crystal with a gap a charged one may cost less.", "An element's sites are numbered in the order in which the structure lists them.", "The values leave out spin–orbit coupling.", "The remaining notes are on the crystal's structure and ground state.", "The gap in r²SCAN is typically 20 to 30% too narrow, by our tests."], "values": {"energy_to_exchange_two_nearby_atoms_eV": 0.0}, "structure": {"cell": {"a": 5.062, "b": 5.088, "c": 5.276, "alpha": 89.92, "beta": 89.98, "gamma": 89.85}, "sites": [["Hf", "1a", 0, 0, 0], ["Zr", "1a", 0.0015, 0.4996, 0.5627], ["Zr", "1a", 0.534, 0.9992, 0.501], ["Zr", "1a", 0.5339, 0.4999, 0.0624], ["O", "1a", 0.1996, 0.8585, 0.6688], ["O", "1a", 0.2, 0.3551, 0.8999], ["O", "1a", 0.3337, 0.8597, 0.1672], ["O", "1a", 0.3392, 0.361, 0.4006], ["O", "1a", 0.732, 0.7508, 0.8025], ["O", "1a", 0.7329, 0.2495, 0.7626], ["O", "1a", 0.8059, 0.7519, 0.3005], ["O", "1a", 0.807, 0.2502, 0.261]], "relaxed_in": "r²SCAN", "starting_structure": "an ordered model of a disordered alloy, made by putting other elements into a structure from the Materials Project or the Crystallography Open Database and relaxing it with the learned potential PET-OMat"}, "ground_state": {"method": "r²SCAN", "program": "dft", "energy_above_hull_meV_per_atom": 18, "magnetic_order": "none"}, "notes_on_the_results": {"notes": ["The cheapest pair is Hf–Zr2 (3.54 Å), whose exchange takes 0.00 eV.", "The mean distance to the atoms that were nearest to each site goes from 2.15 to 2.16 Å with Zr on Hf's site (7 O, which end at 2.04 to 2.26 Å) and from 2.17 to 2.15 Å with Hf on Zr2's site (7 O, which end at 2.04 to 2.25 Å).", "The crystal's gap in r²SCAN is 4.43 eV, and the swap leaves no level deep in it, and no free electrons or holes.", "A learned potential (PET-OMat) gave DFT its first guesses, and found no other low minimum by pushing the atoms around this pair, leaving aside any in which it goes back. Also relaxed: Hf–Zr2 (3.77 Å), at the same energy; Hf–Zr3 (3.72 Å), at the same energy; Hf–Zr1 (3.91 Å), at the same energy; Hf–Zr1 (3.43 Å), at the same energy; Hf–Zr3 (3.48 Å), at the same energy."]}, "run_times": {"this_property": ["The learned potential PET-OMat, relaxations of a supercell with an antisite pair (96 atoms, 6 defect positions): 48 s on 16 vCPUs (AMD EPYC).", "r²SCAN relaxation in a fixed cell, 7 runs (96 atoms, 8 k-points, 4 steps): 44 to 58 s each on 16 vCPUs (AMD EPYC), summing to 6.1 min.", "r²SCAN single point, 19 runs: from 12 s (12 atoms, 216 k-points) to 2.8 min (96 atoms, 3×3×3 k-mesh) on 16 vCPUs (AMD EPYC), summing to 27 min.", "r²SCAN single point (12 atoms, 64 k-points): 14 s on 4 vCPUs (AMD EPYC).", "Together these used 9.0 vCPU-hours.", "Its runs, timed or not, include those on the perfect crystal."]}}